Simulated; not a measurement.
{"formula": "TiW", "space_group": "Cmmm", "property": "relaxed structure and formation energy", "method": {"name": "r²SCAN", "program": "our DFT code", "known_error": "On alloys and other crystals with few anions or none in our tests, it missed measured formation enthalpies by 0.05 eV per atom and volumes by 1.5% on average. Its competing phases and elements may have used any of our builds. Put on one zero, their energies agreed within 0.13 meV per atom in nine of ten, but about one magnetic run in fifty ended in another state."}, "notes": ["A learned potential took the relaxation's first steps, and DFT finished it. No distortion of lower symmetry was looked for, except any that an order of spins or orbitals brings, so the crystal may be unstable against one.", "The values with spin–orbit coupling rest on a further run, with no atom moved and the spins started along c. All the others leave it out. In our tests on six compounds, our DFT code and VASP differed by 0.01 eV per atom on average in the coupling's effect on the formation energy.", "The hull is built from a list of measured and predicted phases of these elements, in the same method. Most of those were relaxed by a learned potential and then loosely by DFT, which in a few left the potential's cell as it was.", "In our tests the cohesive energies of 22 transition metals missed by 0.4 eV per atom on average, and a compound carries its elements' errors in proportion.", "The states at the Fermi level are averaged over about 0.1 eV.", "A label such as Ti1 counts that element's sites, in the structure's order.", "The formation energy is relative to ω-Ti (lower in r²SCAN than its usual form) and bcc W.", "r²SCAN can give a metal moments that are too large, or that the real one lacks, and can choose the wrong order."], "values": {"formation_energy_eV_per_atom": 0.024, "energy_above_hull_meV_per_atom": 77, "cohesive_energy_eV_per_atom": 6.3, "band_gap_eV": 0.0, "states_at_fermi_level_per_eV_per_atom": 1.13, "unenhanced_sommerfeld_coefficient_mJ_per_K2_per_mol_of_atoms": 2.66, "density_g_per_cm3": 11.91, "volume_Å3_per_atom": 16.16, "magnetic_order": "ferromagnetic", "kind_of_order_is_decided_in_this_method": true, "net_moment_μB_per_formula_unit": 0.29, "formation_energy_with_spin_orbit_eV_per_atom": 0.034, "band_gap_with_spin_orbit_eV": 0.0, "states_at_fermi_level_with_spin_orbit_per_eV_per_atom": 1.15, "dimensions_of_bonding": 3, "is_polar": false, "nearest_neighbours_Å": {"W–W": 2.69, "Ti–W": 2.77, "Ti–Ti": 2.78}, "neighbours": {"Ti1": "8 Ti (4 at 2.78 and 4 at 2.79 Å) and 6 W (4 at 3.16 and 2 at 3.30 Å)", "Ti2": "7 W (4 at 2.77, 2 at 2.78 and 1 at 3.13 Å) and 7 Ti (2 at 2.78, 4 at 3.16 and 1 at 3.31 Å)", "Ti3": "7 W (4 at 2.77, 2 at 2.78 and 1 at 3.13 Å) and 7 Ti (2 at 2.79, 4 at 3.16 and 1 at 3.32 Å)", "W1": "12 Ti (8 at 2.78 and 4 at 3.16 Å) and 2 W at 3.30 Å", "W2": "8 W (4 at 2.69 and 4 at 3.16 Å) and 6 Ti (4 at 2.77, 1 at 3.13 and 1 at 3.30 Å)", "W3": "9 W (4 at 2.69, 4 at 3.16 and 1 at 3.30 Å) and 5 Ti (4 at 2.77 and 1 at 3.13 Å)"}, "lowest_mixture_of_other_formulas": [{"formula": "TiW4", "space_group": "R-3m", "share_of_atoms": 0.625, "formation_energy_eV_per_atom": -0.085, "structure_is_from": "our own calculations"}, {"formula": "Ti", "share_of_atoms": 0.375}], "energy_above_that_mixture_meV_per_atom": 77}, "structure": {"cell": {"a": 4.468, "b": 16.172, "c": 4.471}, "sites": [["Ti", "2a", 0, 0, 0], ["Ti", "4i", 0, 0.3977, 0], ["Ti", "4j", 0, 0.1028, 0.5], ["W", "2c", 0.5, 0, 0.5], ["W", "4i", 0, 0.2039, 0], ["W", "4j", 0, 0.2961, 0.5]], "relaxed_in": "r²SCAN", "before_relaxation": {"source": "a calculated one from the Open Quantum Materials Database", "space_group": "Cmmm", "cell": {"a": 4.484, "b": 16.046, "c": 4.489}, "sites": [["Ti", "2a", 0, 0, 0], ["Ti", "4i", 0, 0.3984, 0], ["Ti", "4j", 0, 0.1018, 0.5], ["W", "2c", 0.5, 0, 0.5], ["W", "4i", 0, 0.2022, 0], ["W", "4j", 0, 0.2972, 0.5]]}}, "notes_on_the_results": {"notes": ["Another structure of this formula, one from OQMD in space group Cmmm too but with its atoms arranged differently, lies 32 meV per atom below the crystal. That structure has a formation energy of −0.008 eV per atom and 16.0 Å³ per atom, and is listed with 10 atoms in its primitive cell. On its own mesh of k-points, that structure's gap is zero in r²SCAN."]}, "run_times": {"relaxation_and_ground_state": ["The learned potential PET-MAD, first guess at the structure, which DFT may not use (10 atoms): 19 s on 4 vCPUs (Intel Xeon).", "Our DFT code, r²SCAN single point (10 atoms, 75 k-points, spin-polarised): 24 s on 4 vCPUs (AMD EPYC).", "Our DFT code, r²SCAN relaxation, 3 runs (spin-polarised): from 21 s (10 atoms, 280 k-points, 6 steps) to 3.9 min (40 atoms, 144 k-points, 4 steps) on 16 vCPUs (AMD EPYC), summing to 4.7 min.", "Our DFT code, r²SCAN single point, 6 runs (10 atoms, light settings): from 10 s (216 k-points) to 23 s (240 k-points, spin-polarised) on 4 vCPUs (AMD EPYC), summing to 1.9 min.", "Our DFT code, r²SCAN single point, 11 runs (spin-polarised): from 17 s (20 atoms, 120 k-points, light settings) to 2.3 min (40 atoms, 144 k-points) on 16 vCPUs (AMD EPYC), summing to 7.3 min.", "Our DFT code, r²SCAN single point with band energies (10 atoms, 576 k-points, bands at 262 k-points, spin-polarised): 38 s on 16 vCPUs (AMD EPYC).", "Our DFT code, r²SCAN single point with density of states (10 atoms, 189 k-points, 1,512-point k-mesh for the density of states, spin-polarised): 15 s on 16 vCPUs (AMD EPYC).", "Our DFT code, r²SCAN+SOC single point with density of states (10 atoms, 189 k-points, 1,512-point k-mesh for the density of states): 64 s on 16 vCPUs (AMD EPYC).", "Together these used 3.9 vCPU-hours."]}}